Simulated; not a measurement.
{"formula": "Co2TiAl", "space_group": "Fm-3m", "property": "relaxed structure and ground state", "method": {"name": "LDA", "program": "dft", "in_general": "The crystal is relaxed with density functional theory in a plane-wave PAW code, using LDA, the local density approximation, with spin. DFT starts from a learned potential's guess (PET-MAD or PET-OMat) where that lies near the starting structure, and from the starting structure too where the guess goes far. A few collinear magnetic orders are tried wherever a moment survives, and the relaxation keeps the starting symmetry unless such an order lowers it. All this is at 0 K, for perfectly ordered crystals, without zero-point energy, spin–orbit coupling, a Hubbard U or long-range dispersion forces.", "caveats": ["Its PAW files were made for PBE, and in tests two programs' LDA formation energies typically differed by 0.01 eV per atom, and by 0.02 in oxides."]}, "caution": "Some of these results are doubtful; see the notes after them.", "values": {"volume_Å3_per_atom": 11.55, "density_g_per_cm3": 6.92, "formation_energy_eV_per_atom": -0.675, "band_gap_eV": 0.0, "magnetic_order": "ferromagnetic", "net_spin_moment_μB_per_formula_unit": 0.59, "largest_atomic_spin_moment_μB": 0.32}, "structure": {"cell": {"a": 5.697}, "sites": [["Co", "8c", 0.25, 0.25, 0.25], ["Ti", "4a", 0, 0, 0], ["Al", "4b", 0.5, 0.5, 0.5]], "relaxed_in": "LDA", "starting_structure": "a calculated one from the Materials Project", "before_relaxation": {"space_group": "Fm-3m", "cell": {"a": 5.799}, "sites": [["Co", "8c", 0.25, 0.25, 0.25], ["Ti", "4a", 0, 0, 0], ["Al", "4b", 0.5, 0.5, 0.5]]}}, "notes_on_the_results": {"notes": ["Relaxed Co₂TiAl: space group Fm-3m, 4 atoms in the primitive cell, 11.55 Å³ per atom, 6.92 g/cm³", "Neighbours: Co has 4 Ti at 2.47 Å, 4 Al at 2.47 Å and 6 Co at 2.85 Å. Ti has 8 Co at 2.47 Å and 6 Al at 2.85 Å. Al has 8 Co at 2.47 Å and 6 Ti at 2.85 Å.", "Formation energy: −0.675 eV per atom, from ferromagnetic hcp Co (space group P6_3/mmc), ω-Ti (space group P6/mmm; LDA puts this form 24 meV per atom lower than hcp Ti) and fcc Al (space group Fm-3m).", "Magnetism: undecided, since the lowest states are too close to rank with confidence. One has no moments, and the results here are for another, which is ferromagnetic, with a net moment of 0.59 μB per formula unit (μ₀M = 0.148 T). The moments within atomic spheres, whose radii are about 0.4 of each atom's shortest bond and so grow with it, are Co 0.32 μB. DFT often gives a metal weak moments that the real one lacks, so these may not be real.", "This is the lowest state found from seven collinear starts. On the structure relaxed from parallel spins, rougher runs with fewer k-points give the states these energies in meV per Co: parallel, 0; no moments, +2.3. With each relaxed and with the full k-points, the best other state lies 2.9 meV per Co higher.", "Band gap (LDA): none, so it is a metal. The density of states at the Fermi level, averaged over about 0.1 eV, is 0.78 per eV per atom. Its spin polarisation is 23%, in favour of the majority spin."]}, "run_times": {"this_calculation": ["LDA single point, 8 runs: from 3 s (4 atoms, 9×9×9 k-mesh, light settings) to 20 s (8 atoms, 432 k-points, spin-polarised, light settings) on 4 vCPUs, summing to 71 s.", "LDA relaxation, 3 runs (4 atoms): from 6 s (9×9×9 k-mesh, spin-polarised, 5 steps) to 29 s (17×17×17 k-mesh, 5 steps) on 4 vCPUs, summing to 45 s.", "LDA single point, 2 runs (4 atoms, 9×9×9 k-mesh, spin-polarised, light settings): 11 to 44 s each on 4 vCPUs (Intel Xeon).", "LDA single point with band energies (4 atoms, 17×17×17 k-mesh, bands at 145 k-points, spin-polarised): 23 s on 4 vCPUs (Intel Xeon).", "Together these used 13 vCPU-minutes."]}}